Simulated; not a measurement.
{"formula": "ThRe4P2", "space_group": "Cmmm", "property": "orbital make-up of the electronic states", "method": {"name": "r²SCAN, with Löwdin's projections of the states", "program": "our DFT code", "known_error": "In our tests on 61 crystals, our DFT code and VASP agreed within 0.05 eV on a centre and 1 point on a share nine times in ten, but another choice of orbitals often changes a share by 10 to 60% of itself, and typically moves a centre by 0.1 eV, or by 0.3 for an early metal's d and 0.7 for a metal's p."}, "notes": ["Our DFT code projects the states on free atoms' orbitals, made orthogonal by Löwdin's method, and our own script averages over energy, so counts and shares are approximate.", "A shell's centre is the mean energy of the middle 80% of its filled states, over all its element's atoms, and its marks are the means around their 10% and 90% points. Its count includes its share of the bonds, so a formally empty shell has one too.", "Energies are from the Fermi level, and states are counted down to −12 eV, or −17 for Th 6d and P 3p. A shell may have gaps between its marks, so its centre is a mean and needn't be a level. Weight in a distant band can pull a mark far out, and the centre too.", "Densities of states are of both spins, and are converged to about 5%, except beside narrow peaks and in dips. Those at the Fermi level are averaged over about 0.1 eV, so beside a steep edge they take in its tail.", "The rest of the states lies in shells that aren't named, such as most elements' outer s, or in no orbital, as between the atoms. Most metals' empty p shells aren't projected on, so their neighbours' counts and shares take in part of that weight.", "The d shell of Th is wide enough to take in part of the neighbours' states, so its weight in the filled states and at the Fermi level can be too high.", "The f shell of Th is empty in the free atom, so its count is mixed in from other states, and its weight in the filled states and at the Fermi level depends much on the projection.", "These states are calculated without spin–orbit coupling, which would split Re 5d, Th 5f and Th 6d."], "structure": {"cell": {"a": 4.087, "b": 13.697, "c": 4.065}, "sites": [["Th", "2a", 0, 0, 0], ["Re", "4i", 0, 0.3075, 0], ["Re", "4j", 0, 0.1829, 0.5], ["P", "4j", 0, 0.4095, 0.5]], "relaxed_in": "r²SCAN", "starting_structure": "a calculated one from the Alexandria database"}, "values": {"filled_shells": {"Th 6d": {"electrons_per_atom": 2.8, "centre_eV": -3.82, "lower_mark_eV": null, "upper_mark_eV": -1.2}, "Th 5f": {"electrons_per_atom": 0.7, "centre_eV": -2.13, "lower_mark_eV": -5.8, "upper_mark_eV": -0.5}, "Re 5d": {"electrons_per_atom": 5.9, "centre_eV": -3.41, "lower_mark_eV": -6.3, "upper_mark_eV": -1.2}, "P 3p": {"electrons_per_atom": 3.4, "centre_eV": -5.6, "lower_mark_eV": -8.0, "upper_mark_eV": -2.6}}, "states_at_the_fermi_level_per_eV_per_atom": 0.27, "mean_states_per_eV_per_atom_in_ranges_from_the_fermi_level": {"−1.5 to 0 eV": 0.47, "−0.3 to 0 eV": 0.25, "0 to 0.3 eV": 0.27, "0 to 1.5 eV": 0.63}, "shares_at_the_fermi_level_percent": {"Re 5d": 62, "Th 6d": 15, "Th 5f": 9, "P 3p": 4, "the rest": 10}, "states_at_the_fermi_level_per_eV_per_atom_of_its_element": {"Th 6d": 0.28, "Th 5f": 0.18, "Re 5d": 0.3, "P 3p": 0.035}}, "ground_state": {"method": "r²SCAN", "program": "our DFT code", "energy_above_hull_meV_per_atom": 0, "magnetic_order": "none"}, "notes_on_the_results": {"notes": ["Part of Th 6d lies far down, among the s bands, which pull its lower mark down to −9.7 eV, so that isn't given as a value.", "Within 1.5 eV of the Fermi level the density of states, per eV and atom and averaged over about 0.1 eV, is highest (0.97) at the upper end of that range. Within 1.5 eV of the Fermi level it is lowest (0.24) at −0.30 eV."]}, "run_times": {"this_property": ["Our DFT code, r²SCAN single point with density of states (7 atoms, 9×9×9 k-mesh, 4,624-point k-mesh for the density of states): 24 s on 16 vCPUs (Intel Xeon)."]}}